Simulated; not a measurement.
{"material": "amorphous Al₁O₁.₀₉N₀.₂₇ on InGaAs₂", "family": "amorphous insulators on silicon, germanium and other cubic channels", "design": {"channel": "InGaAs2", "host": "Al", "guest": null, "share": 0.4, "nitrogen": 0.2}, "what": "band alignment of amorphous Al₁O₁.₀₉N₀.₂₇ and InGaAs₂(001), as the mean of 10 stacks", "method": "A stack is periodic, with two abrupt interfaces on InGaAs₂(001), and has no native oxide, interlayer or hydrogen. No fixed charge is added. Both of the channel's faces end in Ga and In. The insulator has just enough extra anions to take the electrons of the faces' cut bonds. The channel is an unstrained, ordered cell of eight atoms, and not a random alloy. The insulator was melted and quenched between the faces by the learned potential PET-MAD, with every mass set to 25 u, under restraints that keep the channel whole, its back bonds free of anions, the anions apart and the film unpolarised. Then r²SCAN relaxed it for up to about eight steps at one k-point, with the channel's inner planes held, and lined up the two sides by the potentials at their atoms. The insulator's edges are medians over 6 cells of the glass alone, which PET-MAD quenched and r²SCAN relaxed. They are from PBE0 with 1/ε∞ of exact exchange, in one snapshot of PET-MAD's zero-point and 300 K vibrations. The channel's edges are HSE06's at r²SCAN's lattice, with the valence edge raised as spin–orbit coupling raises r²SCAN's. The code is our DFT code, but for the channel's lattice and spin–orbit shift and the glass's ε∞, which are VASP's. VASP is version 6.6.1, in our patched build r9 for the channel, and our patched build r10 for the permittivity. Stacks and cells of the glass are tested by their structures, with limits of our own, and those that fail are left out of the means. A stack fails if no chain of bonds leads through its insulator, if it holds a molecule of N₂, or if it partly crystallised. A cell of the glass fails for either of the last two reasons, and also counts as partly crystallised if neighbouring cations' bond-order vectors q₆ overlap by over 0.5 on average. One with a bond between two anions is also run in r²SCAN on 2×2×2 k-points, and fails unless it has a gap of at least 0.5 eV there. Any that fail several tests are counted under only one. The method's own check against measurements was made without these tests. PET-MAD gives forces in two ways, as the gradient of its energy and by a quicker direct prediction, which needn't agree with it. The glass alone was quenched with the gradient. The stacks, and the glasses in the method's own check against measurements, were quenched with the direct forces. On average, the middles of the stacks' films are 95% as dense as the glass. The optical permittivity is from r²SCAN in VASP.", "check_against_measurements": {"summary": "This method failed its check, against internal photoemission from one group on 12 channels and photoemission from seven groups on silicon. Between channels, a change in the insulator's conduction edge over the channel's valence edge was 0.68 eV off (root mean square), where 0.5 was allowed and predicting no change gives 0.70. A change of insulator was 0.69 eV off for electrons, against 0.64, and 0.87 for holes, against 0.92. Without silica, both were about twice as far off as predicting no change. Against internal photoemission, the conduction edges of insulators other than silica lay 0.5 eV too low on silicon, on average, and 0.5 eV too high on germanium. Barriers for holes were 0.7 eV too high on average, and Al₂O₃'s and HfO₂'s on silicon 0.9 to 2.3 eV too high. Nine of the alloy channels weren't compared, SiGe among them. The channel's gap, which the barrier for electrons subtracts, is unchecked, as are the density, the permittivity and the bonds.", "properties": {}}, "caveats": ["The potential feels no long-range field, and it sets where the ions near the interface end up, and so the interface's dipole. Melting eight pairs again in r²SCAN moved their mean barriers by up to 0.7 eV, and the standard errors leave that out.", "A stack has a gap if r²SCAN gives it over 0.3 eV at its one k-point. The others are averaged in, and the mean is unsound if they are the majority.", "By our own rule, a cell is partly crystallised if its cations' strongest Bragg peak is over half a perfect crystal's. Glassy ones have 0.15 to 0.4 of it, and some lie between.", "The hybrid's gaps of these glasses can miss those of real films by about 2 eV either way. Silica's is 9.9 eV against a measured 8.9 (Afanas'ev and Stesmans, 2000)."], "against_photoemission": "This very pair wasn't compared. In the check's Al₂O₃ on InGaAs₂, the insulator's conduction edge over the channel's valence edge is 0.27 eV below one group's measured value, and the barrier for holes is 1.33 eV above what follows from that group's gap of the insulator. Nitrogen moves the valence edge, and this design may miss by another amount.", "percent_of_stacks_with_a_gap": 90.0, "channel_gap_ev": 0.52, "values": {"electron_barrier_ev": 2.739, "hole_barrier_ev": 2.617, "insulator_gap_ev": 5.876, "density_g_cm3": 2.942, "optical_permittivity": 2.98}, "standard_errors_of_sampling": {"electron_barrier_ev": 0.101, "hole_barrier_ev": 0.134, "insulator_gap_ev": 0.108, "density_g_cm3": 0.034, "optical_permittivity": 0.022}, "standard_deviation_between_stacks_ev": 0.313, "with_the_glass_edges_from": {"r2scan": {"electron_barrier_ev": 2.079, "hole_barrier_ev": 1.132}, "hse06": {"electron_barrier_ev": 2.272, "hole_barrier_ev": 1.849}, "dielectric_dependent_pbe0_at_rest": {"electron_barrier_ev": 2.88, "hole_barrier_ev": 2.723}}, "tests_of_the_structures": {"stacks": {"calculated": 10, "passed": 10}, "cells_of_the_glass": {"calculated": 6, "passed": 6}}, "definitions": "The barrier for holes is the channel's valence edge less the insulator's, and that for electrons is the insulator's conduction edge less the channel's. By our own rule, the glass's valence edge passes over one filled level for every 20 anions, which in oxides usually puts it 0.2 to 0.7 eV under the highest, and with nitrogen can put it further. Its conduction edge passes over up to as many empty levels that are spread over fewer than ten atoms.", "run_times": ["r²SCAN and HSE06 on the channel's crystal in our DFT code (8 atoms): 279 s on 16 vCPUs (AMD EPYC).", "melt and quench of the insulator on the channel with PET-MAD, 10 runs (276 atoms): 1,224 to 3,676 s each on 16 vCPUs (AMD EPYC).", "r²SCAN relaxation of the stack in our DFT code, 10 runs (276 atoms): 191 to 1,202 s each on 16 vCPUs (AMD EPYC, Intel Xeon).", "melt, quench and vibrations of the glass with PET-MAD, on its energy's gradient, 6 runs (130 atoms): 3,386 to 4,934 s each on 4 vCPUs (Intel Xeon).", "r²SCAN relaxation of the glass in our DFT code, 6 runs (130 atoms): 61 to 313 s each on 16 vCPUs (AMD EPYC, Intel Xeon).", "levels of the glass in our DFT code, once with HSE06 and twice with dielectric-dependent PBE0, 6 runs (130 atoms): 132 to 241 s each on 16 vCPUs (AMD EPYC)."]}